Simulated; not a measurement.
{"material": "Pt(111) on Al₂O₃(11−20) (corundum structure)", "family": "metal films on oxides and halides", "design": {"metal": "Pt(111)", "substrate": "Al2O3(11-20)"}, "interface": "Pt(111) on Al₂O₃(11−20) (corundum structure)", "metal_structure": "fcc", "model": "A clean film on a clean face, at 0 K. It is strained to a common cell with at least six of its atoms to a layer, and never to a smaller one or a multiple of that, even where the two lattices match, so it usually meets the face at many different sites. The work of adhesion is the work to part them, or twice the metal's surface energy if that is less. The contact angle follows from it by the Young–Dupré equation.", "method": "r²SCAN+rVV10 with PAW at 450 eV, in the DFT code. The learned potential PET-MAD searched for the face's reconstruction and the film's placing, and DFT relaxed the lowest that it found, with the ceramic's lower half held and the film's outer layers rigid. There is no dipole correction. Each material's crystal and surface energy, and an insulator's band edges, were calculated once beforehand, and aren't among this design's timed runs.", "check_against_measurements": {"summary": "The work of adhesion was compared with published wetting, mostly read at second hand (Harding 1970, Ogino 1973, Li 1992, Gladkikh 2015, and others). Nearly all is of liquid drops, whose works were divided by 0.78, the median ratio of the liquids' measured tensions to the calculated surface energies. On 46 pairs, changes were 0.73 J/m² off, against 0.84 for predicting none, but changes of substrate alone were no better than predicting none, and Fe, Co and Ni on silica came out about 1 J/m² too low. So the least change is supported only for a change of metal. A single contact angle, fitted to all pairs, does better, at 0.60. Pairs that reacted in the laboratory were left out, though some are allowed here, such as Ti on MgO. The angle was not scored, and the height and the barrier are unchecked. Three pairs that were found later, on Y₂O₃ and BaTiO₃, were missed by 0.4 to 0.6 J/m², and leave those figures nearly as they are. Only 16 of the listed crystals were compared, so the rest are unchecked, as are films of Sb, Bi and compounds.", "properties": {"work of adhesion": {"bar": "missed, with an error in a change of 0.73 J/m² where at most 0.45 was allowed, and 73% of signs right where 80% were needed", "least_change_taken_as_resolved": "0.8 J/m²"}}, "failed": {"a work of adhesion's change between two substrates": "an error in a change of 0.68 J/m², against a bar of 0.45 and 0.60 for predicting no change"}}, "work_of_adhesion_J_per_m2": 1.17, "work_to_part_J_per_m2": 1.17, "work_to_part_before_sides_relax_J_per_m2": 1.91, "work_to_part_by_PET_MAD_J_per_m2": 0.62, "contact_angle_degrees": 116, "metal_surface_energy_J_per_m2": 2.1, "ceramic_surface_energy_mean_of_both_faces_J_per_m2": 2.51, "first_layer_above_highest_ceramic_atom_angstrom": 2.0, "first_layer_to_nearest_ceramic_atom": {"Pt–O": {"least_angstrom": 2.1, "mean_angstrom": 2.58}, "Pt–Al": {"least_angstrom": 2.56, "mean_angstrom": 3.02}}, "in_the_top_angstrom_of_a_cell_of_the_bare_face": "3 O and 4 Al", "area_angstrom2": 71.2, "film_principal_strains": [0.0292, -0.0579], "angle_as_laid_between_film_shortest_in_plane_bond_and_face_shortest_repeat_degrees": 13.0, "k_mesh": [4, 3, 1], "electron_barrier_with_HSE06_edges_eV": 3.96, "ceramic_HSE06_gap_on_its_mesh_eV": 8.16, "barrier_range_over_the_middle_atoms_eV": 0.38, "barrier_definition": "The bulk's HSE06 conduction edge, lined up on the electrostatic potential at the slab's middle atoms, less the slab's r²SCAN+rVV10 Fermi level. The range is the span of those atoms' line-ups. That span is between single sites of a thin, relaxed slab, and isn't the mean's error. In 173 test designs the innermost atoms alone moved the mean by at most about 0.25 eV.", "bulk_HSE06_and_r2SCAN_edges_seconds_on_16_CPUs": 27, "structure_relaxed_by_PET_MAD": {"cell_angstrom": [[-6.986, 0.0, 0.0], [-1.041, -10.188, 0.0], [0.0, 0.0, 28.993]], "elements": ["O", "O", "O", "O", "O", "O", "Al", "Al", "Al", "Al", "Al", "Al", "Al", "Al", "O", "O", "O", "O", "O", "O", "O", "O", "O", "O", "O", "O", "Al", "Al", "Al", "Al", "Al", "Al", "Al", "Al", "O", "O", "O", "O", "O", "O", "O", "O", "O", "O", "O", "O", "Al", "Al", "Al", "Al", "Al", "Al", "Al", "Al", "O", "O", "O", "O", "O", "O", "O", "O", "O", "O", "O", "O", "Al", "Al", "Al", "Al", "Al", "Al", "Al", "Al", "O", "O", "O", "O", "O", "O", "Pt", "Pt", "Pt", "Pt", "Pt", "Pt", "Pt", "Pt", "Pt", "Pt", "Pt", "Pt", "Pt", "Pt", "Pt", "Pt", "Pt", "Pt", "Pt", "Pt", "Pt", "Pt", "Pt", "Pt", "Pt", "Pt", "Pt", "Pt", "Pt", "Pt", "Pt", "Pt", "Pt", "Pt", "Pt", "Pt", "Pt", "Pt", "Pt", "Pt", "Pt", "Pt", "Pt", "Pt"], "positions_angstrom": [[-2.269, -5.097, 5.5], [-1.748, -0.003, 5.5], [-4.524, -3.286, 5.752], [-5.044, -8.379, 5.752], [-6.476, -1.809, 5.753], [-6.997, -6.903, 5.753], [-2.913, -3.767, 6.387], [-3.434, -8.861, 6.387], [-1.103, -1.332, 6.388], [-1.623, -6.426, 6.388], [-4.738, -1.608, 6.476], [-5.259, -6.702, 6.476], [-6.262, -3.488, 6.475], [-6.782, -8.582, 6.475], [-1.038, -3.317, 7.044], [-1.558, -8.411, 7.044], [-2.978, -1.778, 7.046], [-3.499, -6.872, 7.046], [-5.76, -5.094, 7.277], [-5.24, -0.0, 7.277], [-5.5, -2.548, 7.971], [-6.021, -7.641, 7.971], [-0.75, -0.761, 8.097], [-1.271, -5.855, 8.097], [-3.264, -4.333, 8.097], [-3.785, -9.427, 8.097], [-6.073, -1.021, 8.82], [-6.594, -6.115, 8.82], [-4.927, -4.073, 8.821], [-5.447, -9.167, 8.821], [-1.46, -4.03, 8.76], [-1.98, -9.124, 8.76], [-2.555, -1.064, 8.76], [-3.076, -6.158, 8.76], [-6.75, -4.314, 9.521], [-7.271, -9.407, 9.521], [-4.249, -0.78, 9.521], [-4.77, -5.874, 9.521], [-2.007, -2.547, 9.713], [-2.527, -7.641, 9.713], [-2.283, -5.094, 10.279], [-1.75, 0.004, 10.285], [-4.506, -3.34, 10.499], [-5.027, -8.444, 10.507], [-6.469, -1.78, 10.482], [-7.011, -6.899, 10.472], [-2.827, -3.598, 11.206], [-3.337, -8.706, 11.241], [-1.17, -1.498, 11.172], [-1.713, -6.598, 11.175], [-4.666, -1.519, 11.15], [-5.206, -6.628, 11.129], [-6.299, -3.621, 11.216], [-6.836, -8.714, 11.232], [-1.025, -3.314, 11.867], [-1.547, -8.397, 11.943], [-2.998, -1.777, 11.886], [-3.552, -6.863, 11.881], [-5.802, -5.164, 11.994], [-5.224, -0.046, 12.063], [-5.541, -2.603, 12.774], [-6.058, -7.684, 12.791], [-0.76, -0.744, 12.844], [-1.337, -5.833, 12.834], [-3.245, -4.253, 13.038], [-3.728, -9.37, 13.023], [-6.007, -0.98, 13.471], [-6.552, -6.029, 13.42], [-5.01, -3.909, 14.009], [-5.448, -9.101, 13.868], [-1.436, -3.915, 13.526], [-1.947, -8.955, 13.677], [-2.541, -1.065, 13.5], [-3.192, -6.099, 13.477], [-6.886, -4.442, 14.247], [-7.298, -9.547, 14.29], [-4.184, -0.799, 14.233], [-4.84, -5.771, 14.244], [-1.807, -2.422, 14.392], [-2.504, -7.42, 14.427], [-7.11, -10.295, 16.498], [-9.22, -12.369, 16.412], [-8.792, -15.036, 16.461], [-7.352, -7.552, 16.572], [-11.69, -11.349, 16.411], [-11.29, -14.191, 16.44], [-10.906, -17.119, 16.465], [-9.608, -9.662, 16.442], [-6.681, -13.112, 16.338], [-13.286, -16.004, 16.459], [-11.976, -8.576, 16.321], [-6.247, -8.279, 18.898], [-8.378, -10.141, 18.883], [-8.045, -12.888, 18.792], [-7.6, -15.692, 18.844], [-10.813, -9.216, 18.88], [-10.5, -11.979, 18.801], [-10.069, -14.784, 18.824], [-8.7, -7.367, 18.904], [-12.938, -11.062, 18.834], [-12.555, -13.832, 18.871], [-12.154, -16.632, 18.821], [-5.483, -6.222, 21.226], [-7.578, -8.074, 21.226], [-7.226, -10.853, 21.226], [-6.875, -13.632, 21.226], [-10.023, -7.148, 21.226], [-9.672, -9.927, 21.226], [-9.321, -12.705, 21.226], [-8.97, -15.484, 21.226], [-12.118, -9.001, 21.226], [-11.767, -11.779, 21.226], [-11.416, -14.558, 21.226], [-6.645, -9.309, 23.493], [-8.74, -11.162, 23.493], [-8.389, -13.94, 23.493], [-6.996, -6.531, 23.493], [-11.185, -10.236, 23.493], [-10.834, -13.014, 23.493], [-10.483, -15.793, 23.493], [-9.091, -8.383, 23.493], [-6.294, -12.088, 23.493], [-12.929, -14.866, 23.493], [-11.536, -7.457, 23.493]]}, "structure_relaxed_by_DFT": {"cell_angstrom": [[-6.986, 0.0, 0.0], [-1.041, -10.188, 0.0], [0.0, 0.0, 28.993]], "elements": ["O", "O", "O", "O", "O", "O", "Al", "Al", "Al", "Al", "Al", "Al", "Al", "Al", "O", "O", "O", "O", "O", "O", "O", "O", "O", "O", "O", "O", "Al", "Al", "Al", "Al", "Al", "Al", "Al", "Al", "O", "O", "O", "O", "O", "O", "O", "O", "O", "O", "O", "O", "Al", "Al", "Al", "Al", "Al", "Al", "Al", "Al", "O", "O", "O", "O", "O", "O", "O", "O", "O", "O", "O", "O", "Al", "Al", "Al", "Al", "Al", "Al", "Al", "Al", "O", "O", "O", "O", "O", "O", "Pt", "Pt", "Pt", "Pt", "Pt", "Pt", "Pt", "Pt", "Pt", "Pt", "Pt", "Pt", "Pt", "Pt", "Pt", "Pt", "Pt", "Pt", "Pt", "Pt", "Pt", "Pt", "Pt", "Pt", "Pt", "Pt", "Pt", "Pt", "Pt", "Pt", "Pt", "Pt", "Pt", "Pt", "Pt", "Pt", "Pt", "Pt", "Pt", "Pt", "Pt", "Pt", "Pt", "Pt"], "positions_angstrom": [[-2.269, -5.097, 5.5], [-1.748, -0.003, 5.5], [-4.524, -3.286, 5.752], [-5.044, -8.379, 5.752], [-6.476, -1.809, 5.753], [-6.997, -6.903, 5.753], [-2.913, -3.767, 6.387], [-3.434, -8.861, 6.387], [-1.103, -1.332, 6.388], [-1.623, -6.426, 6.388], [-4.738, -1.608, 6.476], [-5.259, -6.702, 6.476], [-6.262, -3.488, 6.475], [-6.782, -8.582, 6.475], [-1.038, -3.317, 7.044], [-1.558, -8.411, 7.044], [-2.978, -1.778, 7.046], [-3.499, -6.872, 7.046], [-5.76, -5.094, 7.277], [-5.24, -0.0, 7.277], [-5.5, -2.548, 7.971], [-6.021, -7.641, 7.971], [-0.75, -0.761, 8.097], [-1.271, -5.855, 8.097], [-3.264, -4.333, 8.097], [-3.785, -9.427, 8.097], [-6.073, -1.021, 8.82], [-6.594, -6.115, 8.82], [-4.927, -4.073, 8.821], [-5.447, -9.167, 8.821], [-1.46, -4.03, 8.76], [-1.98, -9.124, 8.76], [-2.555, -1.064, 8.76], [-3.076, -6.158, 8.76], [-6.75, -4.314, 9.521], [-7.271, -9.407, 9.521], [-4.249, -0.78, 9.521], [-4.77, -5.874, 9.521], [-2.007, -2.547, 9.713], [-2.527, -7.641, 9.713], [-2.28, -5.091, 10.273], [-1.746, 0.004, 10.277], [-4.506, -3.334, 10.49], [-5.028, -8.44, 10.491], [-6.473, -1.778, 10.476], [-7.016, -6.893, 10.462], [-2.825, -3.594, 11.198], [-3.334, -8.701, 11.229], [-1.174, -1.495, 11.176], [-1.716, -6.598, 11.174], [-4.664, -1.516, 11.152], [-5.214, -6.628, 11.132], [-6.302, -3.611, 11.205], [-6.842, -8.707, 11.22], [-1.023, -3.309, 11.862], [-1.546, -8.396, 11.933], [-2.994, -1.773, 11.877], [-3.553, -6.857, 11.859], [-5.805, -5.147, 11.989], [-5.222, -0.036, 12.045], [-5.538, -2.589, 12.75], [-6.044, -7.665, 12.741], [-0.757, -0.737, 12.846], [-1.338, -5.822, 12.82], [-3.256, -4.256, 13.003], [-3.742, -9.371, 12.967], [-5.995, -0.965, 13.464], [-6.556, -6.029, 13.405], [-5.016, -3.906, 13.969], [-5.44, -9.1, 13.808], [-1.449, -3.928, 13.512], [-1.959, -8.987, 13.677], [-2.54, -1.049, 13.494], [-3.206, -6.098, 13.453], [-6.894, -4.436, 14.232], [-7.267, -9.509, 14.237], [-4.188, -0.79, 14.198], [-4.851, -5.769, 14.208], [-1.841, -2.432, 14.358], [-2.518, -7.427, 14.366], [-7.101, -10.205, 16.424], [-9.184, -12.362, 16.352], [-8.739, -15.004, 16.387], [-7.287, -7.47, 16.497], [-11.687, -11.358, 16.37], [-11.247, -14.198, 16.354], [-10.864, -17.184, 16.394], [-9.623, -9.712, 16.285], [-6.644, -13.103, 16.299], [-13.225, -15.971, 16.417], [-11.955, -8.573, 16.266], [-6.204, -8.238, 18.802], [-8.358, -10.102, 18.767], [-8.012, -12.852, 18.707], [-7.577, -15.644, 18.77], [-10.791, -9.204, 18.767], [-10.478, -11.968, 18.729], [-10.049, -14.768, 18.725], [-8.663, -7.348, 18.8], [-12.91, -11.021, 18.76], [-12.522, -13.804, 18.769], [-12.124, -16.618, 18.744], [-5.483, -6.25, 21.109], [-7.577, -8.102, 21.109], [-7.226, -10.88, 21.109], [-6.875, -13.659, 21.109], [-10.023, -7.176, 21.109], [-9.672, -9.954, 21.109], [-9.321, -12.733, 21.109], [-8.97, -15.511, 21.109], [-12.118, -9.028, 21.109], [-11.766, -11.806, 21.109], [-11.415, -14.585, 21.109], [-6.645, -9.337, 23.375], [-8.74, -11.189, 23.375], [-8.388, -13.968, 23.375], [-6.996, -6.558, 23.375], [-11.185, -10.263, 23.375], [-10.834, -13.041, 23.375], [-10.483, -15.82, 23.375], [-9.091, -8.411, 23.375], [-6.294, -12.115, 23.375], [-12.929, -14.894, 23.375], [-11.536, -7.484, 23.375]]}, "run_times": ["search of a film's placings with PET-MAD (124 atoms): 204 s on 16 vCPUs (AMD EPYC).", "r²SCAN+rVV10 relaxation of a slab, 5 runs (44 to 124 atoms): 55 to 292 s each on 16 vCPUs (AMD EPYC).", "r²SCAN+rVV10 levels of a slab (124 atoms): 104 s on 16 vCPUs (AMD EPYC)."]}